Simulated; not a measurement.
{"conductor": "Co (fcc)", "space_group": "Fm-3m (225)", "shape": "a free-standing (111) film", "atoms_in_the_bare_cut's_repeat": "Co20", "nominal_thickness_nm_at_PBEsol's_lattice": 4.0, "series": ["The (111) films of Co (fcc)"], "about": "The ballistic conductance counts the channels that are open along the current, with the atoms at rest. It's the most that this perfect periodic structure could pass, with ideal contacts, and isn't a resistivity: a real line conducts far less once it's longer than a mean free path, and roughness can scatter its surface's states most.", "method": "Plane-wave PAW DFT in VASP, in PBEsol, r²SCAN and RPBE, at 450 eV, with the datasets Co, about 15 Å of vacuum and no dipole correction. The structure is PBEsol's, and in r²SCAN and RPBE it's scaled evenly to that method's own bulk volume, without being relaxed again. The self-consistent run, which gives the work function, has a Gaussian smearing of 0.06 eV, and k-points that span 60 Å or more. In its fixed potential we took the bands and their slopes at 140 k-points in PBEsol. Our own script then continued each level linearly across its cell of that mesh, found the chemical potential at 300 K, and averaged the number of open channels over the electrons' energies. The bulk's values are calculated likewise, along the same direction. The nominal thickness is that of a layer that holds the conductor's atoms at the bulk's mean volume for an atom. The excess energy is at 0 K, over as much of the bulk crystal as its atoms make. 1 fΩ m² is 10⁻¹⁵ Ω m², and one quantum is 77.5 µS.", "structure_found_by": "It's a flat cut through the crystal. It keeps PBEsol's bulk lattice along its plane, in the shortest repeat. PBEsol relaxed all its atoms, both as cut and from a shaken start with no symmetry. The shaken one ended no lower, to within 7 meV, so PBEsol then relaxed the other. Longer repeats and other packings weren't searched, so it needn't be the lowest form, and a real film might reconstruct or break up. PBEsol's relaxation has 0.1 eV of smearing, and k-points that span 40 Å or more. With those it also tried a start with parallel moments and one with mixed signs, and larger moments where a start didn't settle. As in the bulk, it was relaxed with moments, and the lowest state was kept. The other methods start from its moments. Each method's final run also started from larger moments, whose state is taken, with no further relaxation, if it's over 3 meV lower. Another magnetic order may be lower still.", "tests": "Our sums gave free electrons' exact conductance within 1% in one, two and three dimensions, but they can miscount at a node or a small gap, usually upwards, unless the mesh there is very fine. Several metals' bulk conductances are within about 1% of those that a second code, our DFT code, gave by another method, and CoSi's and CuAl2's within 3%. A finer mesh moved most tested bulks' by at most about 1%. In seven films, of Cu, Ru, Mo, NiAl, MoP, CoSi and NbAs, a cutoff of 600 eV, 5 Å more vacuum, denser k-points or a finer mesh for the bands moved r²SCAN's conductance by at most 1.1%, its excess energy by 0.4% and its work function by 0.03 eV (0.7%). ", "lab_check": "The conductance hasn't been checked against measurements. The work functions missed our check, on 24 clean faces of ten elements, in films of 1.5 nm or more, against Derry, Kern and Worth's recommended values (as arXiv:1902.07811 quotes them). On average r²SCAN's were 0.28 eV (5.9%) off, PBEsol's 0.20 eV (4.2%) and RPBE's 0.41 eV (8.7%), mostly too low, where our mark was 5%. Their changes between faces were 38 to 43% off, against a mark of 35%, though about 89% had the right sign.", "doubts": ["Some of these results are doubtful; see the notes after them."], "results": {"PBEsol": {"ballistic_conductance_along": {"[10-1]": {"in_quanta_of_2e2_over_h_per_nm_of_width": 67.3, "per_area_of_the_cross_section_per_fOhm_m2": 1.31, "the_bulk's_per_fOhm_m2": 1.66, "over_the_bulk's": 0.785, "quanta_with_the_chemical_potential_shifted_by_eV": {"-0.2": 63.0, "-0.1": 64.9, "+0.1": 72.2, "+0.2": 74.1}, "percent_in_the_up_spin": 39, "conductivity_over_the_bulk's_if_all_states_had_one_lifetime": 0.778}, "[1-21]": {"in_quanta_of_2e2_over_h_per_nm_of_width": 65.6, "per_area_of_the_cross_section_per_fOhm_m2": 1.27, "the_bulk's_per_fOhm_m2": 1.68, "over_the_bulk's": 0.759, "quanta_with_the_chemical_potential_shifted_by_eV": {"-0.2": 61.0, "-0.1": 63.2, "+0.1": 70.4, "+0.2": 72.3}, "percent_in_the_up_spin": 38, "conductivity_over_the_bulk's_if_all_states_had_one_lifetime": 0.778}}, "density_of_states_at_the_chemical_potential_per_eV_and_atom_of_the_conductor": 1.12, "the_bulk's_density_of_states": 1.17, "work_function_eV": 5.18, "excess_energy_eV_per_atom": 0.08, "excess_energy_per_nominal_surface_J_m2": 2.45, "moments_in_the_atoms'_spheres_muB": {"least": 1.6, "most": 1.7, "sum": 32.26}}, "r²SCAN": {"lengths_scaled_by": 1.0144, "ballistic_conductance_along": {"[10-1]": {"in_quanta_of_2e2_over_h_per_nm_of_width": 59.4, "per_area_of_the_cross_section_per_fOhm_m2": 1.13, "the_bulk's_per_fOhm_m2": 1.3, "over_the_bulk's": 0.873, "quanta_with_the_chemical_potential_shifted_by_eV": {"-0.2": 59.2, "-0.1": 59.4, "+0.1": 60.0, "+0.2": 61.3}, "percent_in_the_up_spin": 50, "conductivity_over_the_bulk's_if_all_states_had_one_lifetime": 0.861}, "[1-21]": {"in_quanta_of_2e2_over_h_per_nm_of_width": 56.4, "per_area_of_the_cross_section_per_fOhm_m2": 1.08, "the_bulk's_per_fOhm_m2": 1.27, "over_the_bulk's": 0.85, "quanta_with_the_chemical_potential_shifted_by_eV": {"-0.2": 56.4, "-0.1": 56.5, "+0.1": 57.1, "+0.2": 58.4}, "percent_in_the_up_spin": 49, "conductivity_over_the_bulk's_if_all_states_had_one_lifetime": 0.861}}, "density_of_states_at_the_chemical_potential_per_eV_and_atom_of_the_conductor": 0.623, "the_bulk's_density_of_states": 0.623, "work_function_eV": 5.11, "excess_energy_eV_per_atom": 0.08, "excess_energy_per_nominal_surface_J_m2": 2.39, "moments_in_the_atoms'_spheres_muB": {"least": 1.87, "most": 1.91, "sum": 37.66}}, "RPBE": {"lengths_scaled_by": 1.0254, "ballistic_conductance_along": {"[10-1]": {"in_quanta_of_2e2_over_h_per_nm_of_width": 65.7, "per_area_of_the_cross_section_per_fOhm_m2": 1.24, "the_bulk's_per_fOhm_m2": 1.59, "over_the_bulk's": 0.778, "quanta_with_the_chemical_potential_shifted_by_eV": {"-0.2": 62.1, "-0.1": 64.6, "+0.1": 69.4, "+0.2": 73.1}, "percent_in_the_up_spin": 41, "conductivity_over_the_bulk's_if_all_states_had_one_lifetime": 0.792}, "[1-21]": {"in_quanta_of_2e2_over_h_per_nm_of_width": 63.8, "per_area_of_the_cross_section_per_fOhm_m2": 1.21, "the_bulk's_per_fOhm_m2": 1.6, "over_the_bulk's": 0.756, "quanta_with_the_chemical_potential_shifted_by_eV": {"-0.2": 59.5, "-0.1": 62.3, "+0.1": 67.5, "+0.2": 71.2}, "percent_in_the_up_spin": 39, "conductivity_over_the_bulk's_if_all_states_had_one_lifetime": 0.792}}, "density_of_states_at_the_chemical_potential_per_eV_and_atom_of_the_conductor": 1.19, "the_bulk's_density_of_states": 1.24, "work_function_eV": 4.81, "excess_energy_eV_per_atom": 0.063, "excess_energy_per_nominal_surface_J_m2": 1.84, "moments_in_the_atoms'_spheres_muB": {"least": 1.7, "most": 1.77, "sum": 34.18}}}, "agreement_on_the_conductance_per_area": {"[10-1]": {"range_across_methods_as_percent_of_their_mean": 14, "it_is": "below the bulk's in every method"}, "[1-21]": {"range_across_methods_as_percent_of_their_mean": 16, "it_is": "below the bulk's in every method"}}, "inside_the_film": {"about": "In PBEsol. The shares of the conductance along [10-1] weigh each state by its projections on the atoms' spheres, which favour d orbitals.", "layers": 20, "spacings_of_the_top_layers_in_the_bulk_and_here_A": [[1.999, 1.936], [1.999, 2.036], [1.999, 1.983]], "percent_of_the_conductance_by_layer_from_the_top": [["Co", 4.7], ["Co", 4.1], ["Co", 5.3], ["Co", 4.9], ["Co", 5.3], ["Co", 5.0], ["Co", 5.2], ["Co", 5.1], ["Co", 5.2], ["Co", 5.2], ["Co", 5.2], ["Co", 5.2], ["Co", 5.1], ["Co", 5.2], ["Co", 5.0], ["Co", 5.3], ["Co", 4.9], ["Co", 5.3], ["Co", 4.1], ["Co", 4.7]], "surface_states": {"about": "States with over three quarters of their weight within 5 Å of the outermost atoms. We haven't tested which of them are topological.", "percent_of_the_conductance": 0, "percent_of_the_atoms_that_lie_there": 30}}, "structure_in_PBEsol": {"repeat_A": [[2.4482, 0.0, 0.0], [1.2241, 2.1202, 0.0]], "currents'_directions": {"[10-1]": [1.0, 0.0, 0.0], "[1-21]": [0.0, -1.0, 0.0]}, "atoms_A": [["Co", 1.224, 0.707, 7.543], ["Co", 0.0, 0.0, 9.479], ["Co", 2.448, 1.413, 11.515], ["Co", 1.224, 0.707, 13.498], ["Co", 0.0, 0.0, 15.508], ["Co", 2.448, 1.413, 17.501], ["Co", 1.224, 0.707, 19.506], ["Co", 0.0, 0.0, 21.501], ["Co", 2.448, 1.413, 23.503], ["Co", 1.224, 0.707, 25.5], ["Co", 0.0, 0.0, 27.5], ["Co", 2.448, 1.413, 29.497], ["Co", 1.224, 0.707, 31.499], ["Co", 0.0, 0.0, 33.494], ["Co", 2.448, 1.413, 35.499], ["Co", 1.224, 0.707, 37.492], ["Co", 0.0, 0.0, 39.502], ["Co", 2.448, 1.413, 41.485], ["Co", 1.224, 0.707, 43.521], ["Co", 0.0, 0.0, 45.457]], "their_moments_muB": [1.7, 1.63, 1.6, 1.61, 1.6, 1.61, 1.6, 1.61, 1.6, 1.6, 1.6, 1.6, 1.61, 1.6, 1.61, 1.6, 1.61, 1.6, 1.63, 1.7]}, "notes_on_the_results": {"doubts": ["A start with moments didn't settle or gave no result, so a lower magnetic state may be missed."]}, "run_times": ["PBEsol relaxation of a bulk crystal, in VASP, 2 runs (1 atoms): 10 to 25 s each on 16 vCPUs (AMD EPYC).", "PBEsol bands of a bulk crystal, in VASP (1 atoms): 62 s on 16 vCPUs (AMD EPYC).", "r²SCAN relaxation of a bulk crystal, in VASP, 2 runs (1 atoms): 33 to 88 s each on 16 vCPUs (AMD EPYC, Intel Xeon).", "r²SCAN bands of a bulk crystal, in VASP (1 atoms): 615 s on 16 vCPUs (Intel Xeon).", "RPBE relaxation of a bulk crystal, in VASP, 2 runs (1 atoms): 8 to 26 s each on 16 vCPUs (AMD EPYC, Intel Xeon).", "RPBE bands of a bulk crystal, in VASP (1 atoms): 93 s on 16 vCPUs (AMD EPYC).", "PBEsol relaxation of a film, in VASP, 3 runs (20 atoms): 1,036 to 10,816 s each on 16 vCPUs (AMD EPYC).", "PBEsol single point of a film, in VASP, 3 runs (20 atoms): 724 to 9,773 s each on 16 vCPUs (AMD EPYC, Intel Xeon).", "single point or bands in VASP, with no result: 12,831 s on 16 vCPUs (AMD EPYC).", "PBEsol bands of a film, in VASP (20 atoms): 3,676 s on 16 vCPUs (Intel Xeon).", "PBEsol single point of a bulk crystal, in VASP (1 atoms): 74 s on 16 vCPUs (AMD EPYC).", "r²SCAN bands of a film, in VASP (20 atoms): 12,002 s on 16 vCPUs (AMD EPYC).", "r²SCAN single point of a film, in VASP (20 atoms): 14,050 s on 16 vCPUs (AMD EPYC).", "r²SCAN single point of a bulk crystal, in VASP (1 atoms): 215 s on 16 vCPUs (AMD EPYC).", "RPBE bands of a film, in VASP (20 atoms): 2,840 s on 16 vCPUs (AMD EPYC).", "RPBE single point of a film, in VASP (20 atoms): 2,544 s on 16 vCPUs (AMD EPYC).", "RPBE single point of a bulk crystal, in VASP (1 atoms): 97 s on 16 vCPUs (AMD EPYC)."]}